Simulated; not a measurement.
{"formula": "Nb4MnSi", "space_group": "P4/mcc", "property": "magnetocrystalline anisotropy and orbital moments", "method": {"name": "r²SCAN with spin–orbit coupling, in the projected form, by second variation, summed by tetrahedra", "program": "dft", "known_error": "On 20 ferromagnetic metals in our tests, given their measured structures and orders, it had the measured easy direction for 16 and the anisotropy constant within a factor of two for 10, but another order can reverse its sign. r²SCAN has no unique form for spins that can tilt. On 60 random magnets with small cells, in the DFT code but with smearing, older PAW data and coarser k-meshes, the spin–orbit part in its multicollinear form, which we trust less, differed from the projected form's by a median of 21%, and had the other sign for 6. In the projected form, second variation came within 10% of self-consistent runs for 56 of the 58 of those that had both."}, "notes": ["The anisotropy is for 0 K, and includes the dipolar energy. We haven't tested the orbital moments against measurements.", "The remaining notes are on the crystal's structure and ground state.", "r²SCAN can give a metal moments that are too large, or that the real one lacks, and can choose the wrong order."], "values": {"anisotropy_constant_MJ_per_m3": -0.5, "anisotropy_energy_meV_per_magnetic_atom": -0.31, "easy_plane_at_right_angles_to": "c", "direction_is_clear_of_the_k_point_error": true, "orbital_moments_μB": {"spins along c": {"Nb": -0.002, "Mn": 0.003}, "spins along a": {"Nb": -0.002, "Mn": -0.006}}}, "structure": {"cell": {"a": 6.226, "c": 5.093}, "sites": [["Nb", "8m", 0.1562, 0.3386, 0], ["Mn", "2a", 0, 0, 0.25], ["Si", "2c", 0.5, 0.5, 0.25]], "relaxed_in": "r²SCAN", "starting_structure": "a calculated one from the Alexandria database"}, "ground_state": {"method": "r²SCAN", "program": "dft", "energy_above_hull_meV_per_atom": 96, "magnetic_order": "antiferromagnetic"}, "notes_on_the_results": {"notes": ["In the calculated order, spins are parallel out to 5.09 Å, and opposed in all of the Mn–Mn pairs at 6.23 Å and in all at 6.73 Å. The real crystal's pattern can be another.", "Spin–orbit coupling is added to the collinear state by second variation. In r²SCAN the spin moments within atomic spheres are Nb ±0.11, Mn ±2.42 μB.", "The spins lie in the plane at right angles to c. Along c they cost 0.309 meV per magnetic atom more, so K = −0.50 MJ/m³, to within about 0.02 from the k-points and how they are summed.", "In meV per magnetic atom, the energy along a less that along c is made of −0.375 from spin–orbit coupling in second variation with smearing, +0.001 from removing the smearing and +0.066 from the dipolar fields between the atoms (without a sample's shape). Half the change in each element's spin–orbit energy is Nb −0.307, Mn −0.072, Si −0.005. That splits what two elements cause together equally between them, and would add up to the first part if second order were exact.", "Orbital moments are means over a site's atoms, projected on orthogonalised (Löwdin) atomic orbitals, in second variation, and positive where parallel to the atom's spin.", "The dipolar part is summed over the spin density of the run without spin–orbit coupling. It leaves out each atom's field on itself, taking an atom to be all the points that lie nearest to it. With touching spheres as the atoms, it would be +0.065 meV per magnetic atom, in place of +0.066.", "In its projected form, r²SCAN sees the spin density only along the direction that is being tested, so a tilt of the spins away from that direction has no exchange field.", "The finest k-mesh has 864 points. The directions' energies are summed on it by tetrahedra, which have no smearing but converge more slowly with the k-mesh. The density, the spin and orbital moments and the elements' shares have a Gaussian smearing of 0.1 eV. The PAW data and the cutoff, of 528 eV, are the defaults of the DFT code."]}, "run_times": {"this_property": ["r²SCAN single point (24 atoms, 108 k-points, spin-polarised): 37 s on 8 vCPUs (Intel Xeon).", "NumPy and SciPy, dipolar sum over the spin density: 15 s on 8 vCPUs (Intel Xeon).", "r²SCAN single point with force-theorem magnetic anisotropy, continued from the converged state (24 atoms, 108 k-points, 864-point k-mesh for the non-self-consistent bands, spin-polarised): 8.2 min on 8 vCPUs (Intel Xeon).", "Together these used 73 vCPU-minutes."]}}